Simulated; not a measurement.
{"formula": "Hf3IrC", "space_group": "Cmcm", "property": "relaxed structure and formation energy", "method": {"name": "r²SCAN", "program": "dft", "known_error": "On alloys and other crystals with few anions or none in our tests, it missed measured formation enthalpies by 0.05 eV per atom and volumes by 1.5% on average. Its competing phases and elements may have used any of our builds. Put on one zero, their energies agreed within 0.13 meV per atom in nine of ten, but about one magnetic run in fifty ended in another state."}, "notes": ["A learned potential took the relaxation's first steps, and DFT finished it. No distortion of lower symmetry was looked for, except any that an order of spins or orbitals brings, so the crystal may be unstable against one.", "The values with spin–orbit coupling rest on a further run, with no atom moved. All the others leave it out.", "The hull is built from a list of measured and predicted phases of these elements, in the same method. Most of those were relaxed by a learned potential and then loosely by DFT, which in a few left the potential's cell as it was.", "In our tests the cohesive energies of 22 transition metals missed by 0.4 eV per atom on average, and a compound carries its elements' errors in proportion.", "The states at the Fermi level are averaged over about 0.1 eV.", "A label such as Hf1 counts that element's sites, in the structure's order.", "The formation energy is relative to hcp Hf, fcc Ir and graphite.", "Our list of phases has no other structure of this formula, so none was compared."], "structure": {"cell": {"a": 3.282, "b": 11.584, "c": 8.823}, "sites": [["Hf", "4c", 0, 0.0579, 0.25], ["Hf", "8f", 0, 0.3698, 0.0591], ["Ir", "4c", 0, 0.7447, 0.25], ["C", "4a", 0, 0, 0]], "relaxed_in": "r²SCAN", "before_relaxation": {"source": "a calculated one from the Open Quantum Materials Database", "space_group": "Cmcm", "cell": {"a": 3.287, "b": 11.663, "c": 8.808}, "sites": [["Hf", "4c", 0, 0.0559, 0.25], ["Hf", "8f", 0, 0.3697, 0.0563], ["Ir", "4c", 0, 0.7448, 0.25], ["C", "4a", 0, 0, 0]]}}, "values": {"formation_energy_eV_per_atom": -0.894, "energy_above_hull_meV_per_atom": 37, "cohesive_energy_eV_per_atom": 7.66, "band_gap_eV": 0.0, "states_at_fermi_level_per_eV_per_atom": 0.75, "unenhanced_sommerfeld_coefficient_mJ_per_K2_per_mol_of_atoms": 1.77, "density_g_per_cm3": 14.65, "volume_Å3_per_atom": 16.77, "magnetic_order": "none", "formation_energy_with_spin_orbit_eV_per_atom": -0.901, "band_gap_with_spin_orbit_eV": 0.0, "states_at_fermi_level_with_spin_orbit_per_eV_per_atom": 0.71, "dimensions_of_bonding": 3, "is_polar": false, "nearest_neighbours_Å": {"Hf–C": 2.29, "Hf–Ir": 2.72}, "neighbours": {"Hf1": "2 C at 2.31 Å (146° apart), 2 Ir at 2.72 Å and 10 Hf (4 at 3.21, 2 at 3.28 and 4 at 3.29 Å)", "Hf2": "2 C at 2.29 Å (92° apart), 3 Ir (2 at 2.76 and 1 at 3.03 Å) and 10 Hf at 3.19 to 3.39 Å", "Ir": "8 Hf (2 at 2.72, 4 at 2.76 and 2 at 3.03 Å)", "C": "6 Hf (4 at 2.29 and 2 at 2.31 Å) [CHf₆ octahedron]"}, "shortest_distances_of_other_pairs_Å": {"Ir–Ir": 3.28}, "lowest_mixture_of_other_formulas": [{"formula": "Hf2Ir", "space_group": "Pnma", "share_of_atoms": 0.48, "formation_energy_eV_per_atom": -0.812, "structure_is_from": "OQMD"}, {"formula": "Hf6C5", "space_group": "C2/m", "share_of_atoms": 0.44, "formation_energy_eV_per_atom": -1.04, "structure_is_from": "Alexandria"}, {"formula": "HfIr", "space_group": "Cmcm", "share_of_atoms": 0.08, "formation_energy_eV_per_atom": -1.053, "structure_is_by_analogy": true}], "energy_above_that_mixture_meV_per_atom": 37}, "notes_on_the_results": {"notes": ["No lower state came from starting with parallel or opposed spins."]}, "run_times": {"relaxation_and_ground_state": ["The learned potential PET-MAD, first guess at the structure, which DFT may not use (10 atoms): 11 s on 4 vCPUs (AMD EPYC).", "r²SCAN single point, 11 runs (10 atoms): from 9 s (180 k-points, light settings) to 46 s (180 k-points, spin-polarised, light settings) on 4 vCPUs, summing to 5.3 min.", "r²SCAN single point (10 atoms, 180 k-points, spin-polarised, light settings): 10 s on 16 vCPUs (AMD EPYC).", "r²SCAN relaxation (10 atoms, 288 k-points, 7 steps): 23 s on 16 vCPUs (Intel Xeon).", "r²SCAN single point with band energies (10 atoms, 288 k-points, bands at 238 k-points): 41 s on 16 vCPUs (Intel Xeon).", "r²SCAN single point with density of states (10 atoms, 108 k-points, 864-point k-mesh for the density of states): 18 s on 16 vCPUs (Intel Xeon).", "r²SCAN+SOC single point with density of states (10 atoms, 108 k-points, 864-point k-mesh for the density of states): 43 s on 16 vCPUs (Intel Xeon).", "Together these used 58 vCPU-minutes."]}}